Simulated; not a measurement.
{"material": "Na on 3C-SiC(001)", "family": "contacts to silicon carbide", "design": {"semiconductor": "3C-SiC", "face": "(001)", "contact": "Na"}, "name": "Na on 3C-SiC(001)", "semiconductor": "3C-SiC", "semiconductor_face": "(001)", "contact": "Na", "contact_structure": "bcc", "contact_space_group": "Im-3m", "spin": "none, so any magnetic order is left out", "terminating_element": null, "segregated_element": null, "method": "Periodic cells of alternating semiconductor and contact, each with two interfaces and its own orientation of the contact, which takes the strain. The learned potential PET-MAD chose each cell's endings and arrangement. Our DFT code then relaxed all but the semiconductor's middle in r²SCAN (PAW, 480 eV). A barrier joins r²SCAN's Fermi level to the bulk's HSE06 band edges through the electrostatic potential in that middle, with spin–orbit coupling in the valence edge. It and the interface energy are means of the cell's two interfaces. The interface energy is against the bulk semiconductor and the strained contact, whose strain energy is the learned potential's, at the chemical potentials given, and against the pure element for any added atoms. A relaxation has settled once its forces are under 0.12 eV/Å and the next step promises under 0.03 eV, or once they are under 0.35 eV/Å and two steps have gained under 0.03 eV.", "check_against_measurements": {"summary": "This method failed its comparison with measurements on such contacts. Against 8 published barriers of cleanly laid or reacted contacts on bare 6H-SiC, it was 0.39 eV off (root mean square), and 0.18 eV too high on average. Seven more, on oxygen-covered 3C-SiC, were 0.71 eV too low. Over all 15, the difference between two contacts was 0.51 eV off, which is worse than the 0.41 eV of predicting none, and had the right sign in only 12 of 23 pairs that differ by 0.2 eV or more. Most compounds, and interface energies, are unchecked. The calculated gaps are 0.11 to 0.14 eV under the measured ones in Hara's thesis (Kyoto University). So these values are this method's, and aren't known to be a real contact's.", "properties": {}}, "notes": ["every interface is clean and at 0 K; the search lets the outer 3 to 4 Å of each crystal mix, which for a reactive metal can take up most or all of the contact, as that may be only 11 Å thick", "the search is short and can miss the lowest arrangement, and the barriers have no image lowering or band bending", "the k-mesh is shifted to leave out the zone's centre, so states at a band's very edge aren't sampled; a negative barrier means that the Fermi level lies in the band, and its size is rough", "VASP supplied the band edges' small steps from the k-mesh to the true extrema, and the spin–orbit shift"], "electron_barrier_eV": 0.82, "hole_barrier_eV": 1.4, "hse06_band_gap_eV": 2.22, "interface_energy_J_per_m2": 1.77, "values_are": "means over the cells", "cells_without_a_result": 0, "barrier_standard_error_eV": 0.16, "barrier_standard_error_is": "from the 0.27 eV by which such a contact's cells usually scatter", "chemical_potentials_against_the_elements_eV": {"Si": -0.36, "C": -0.36, "Na": 0.0}, "cells": [{"contact_face": "(110)", "contact_strains_percent": [3.1, -2.8], "area_angstrom2": 37.9, "formula": "C40Na17Si44", "electron_barrier_eV": 0.85, "hole_barrier_eV": 1.38, "interface_energy_J_per_m2": 1.72, "k_mesh": [6, 4, 1], "largest_force_eV_per_angstrom": 0.049, "relaxation_settled": true, "thickest_mixed_layer_angstrom": 0.0, "contact_atoms": 17, "contact_atoms_over_3.6_angstrom_from_the_semiconductors": 9, "structure_from_the_learned_potential": {"lattice_angstrom": [[-6.157, 0.0, 0.0], [-3.079, -6.157, 0.0], [-2.723, -1.043, 38.764]], "species": ["Na", "Na", "Na", "Na", "Si", "Si", "Si", "Si", "C", "C", "C", "C", "Si", "Si", "Si", "Si", "C", "C", "C", "C", "Si", "Si", "Si", "Si", "C", "C", "C", "C", "Si", "Si", "Si", "Si", "C", "C", "C", "C", "Si", "Si", "Si", "Si", "C", "C", "C", "C", "Si", "Si", "Si", "Si", "C", "C", "C", "C", "Si", "Si", "Si", "Si", "C", "C", "C", "C", "Si", "Si", "Si", "Si", "C", "C", "C", "C", "Si", "Si", "Si", "Si", "C", "C", "C", "C", "Si", "Si", "Si", "Si", "C", "C", "C", "C", "Si", "Si", "Si", "Si", "Na", "Na", "Na", "Na", "Na", "Na", "Na", "Na", "Na", "Na", "Na", "Na", "Na"], "cartesian_positions_angstrom": [[-6.106, -6.148, -12.714], [-6.173, -2.947, -12.504], [-3.093, -3.199, -12.503], [-6.15, 0.005, -12.055], [-1.812, -1.55, -10.327], [-4.892, -4.597, -10.326], [-7.428, -4.598, -10.324], [-4.347, -1.549, -10.324], [-4.626, -6.152, -9.265], [-7.689, -6.152, -9.263], [-4.618, -3.073, -9.242], [-1.54, -3.073, -9.242], [-3.079, -6.153, -8.198], [-6.157, -3.051, -8.165], [-3.078, -3.098, -8.164], [-3.078, 0.004, -8.149], [-6.158, -1.521, -7.086], [-3.078, -4.63, -7.085], [-6.156, -4.604, -7.083], [-3.079, -1.546, -7.084], [-1.539, -1.536, -5.99], [-4.616, -4.617, -5.99], [-7.696, -4.618, -5.99], [-4.619, -1.536, -5.99], [-4.618, -3.076, -4.902], [-1.54, -3.077, -4.902], [-1.541, 0.002, -4.9], [-4.617, 0.001, -4.9], [-3.079, -6.157, -3.81], [-6.157, -6.157, -3.81], [-6.157, -3.079, -3.81], [-3.079, -3.079, -3.81], [-3.079, -4.618, -2.721], [-6.157, -4.618, -2.721], [-6.157, -1.539, -2.721], [-3.079, -1.539, -2.721], [-4.618, -1.539, -1.633], [-1.539, -1.539, -1.633], [-4.618, -4.618, -1.633], [-7.696, -4.618, -1.633], [-4.618, 0.0, -0.544], [-1.539, 0.0, -0.544], [-4.618, -3.079, -0.544], [-1.539, -3.079, -0.544], [-3.079, -3.079, 0.544], [-6.157, -3.079, 0.544], [0.0, 0.0, 0.544], [-3.079, 0.0, 0.544], [-3.079, -1.539, 1.633], [-6.157, -1.539, 1.633], [-3.079, -4.618, 1.633], [-6.157, -4.618, 1.633], [-7.696, -4.618, 2.721], [-4.618, -4.618, 2.721], [-4.618, -1.539, 2.721], [-1.539, -1.539, 2.721], [-1.539, -3.079, 3.81], [-4.618, -3.079, 3.81], [-4.618, 0.0, 3.81], [-1.539, 0.0, 3.81], [-6.157, -6.159, 4.901], [-3.078, -6.158, 4.901], [-3.078, -3.08, 4.896], [-6.157, -3.08, 4.896], [-6.157, -4.615, 5.99], [-3.078, -1.546, 5.99], [-6.156, -1.546, 5.989], [-3.078, -4.614, 5.99], [-4.617, -4.614, 7.079], [-4.617, -1.55, 7.078], [-7.696, -4.615, 7.079], [-1.538, -1.551, 7.078], [-4.618, -6.161, 8.152], [-4.617, -0.005, 8.154], [-1.538, -3.083, 8.191], [-4.616, -3.082, 8.192], [-3.078, -0.005, 9.226], [-0.0, -0.006, 9.225], [-6.156, -3.084, 9.288], [-3.077, -3.084, 9.288], [-6.157, -4.634, 10.341], [-6.157, -1.533, 10.339], [-3.079, -1.533, 10.339], [-3.078, -4.635, 10.34], [-4.617, -4.918, 11.403], [-7.695, -4.918, 11.404], [-1.539, -1.258, 11.411], [-4.618, -1.258, 11.41], [-3.066, -3.083, 13.204], [-6.167, -3.084, 13.209], [-3.084, -0.007, 13.812], [-3.083, -6.156, 13.812], [-1.528, -1.107, 16.981], [-4.608, -3.09, 16.66], [-7.685, -5.06, 16.99], [-7.688, -3.074, 20.032], [-4.609, -5.126, 19.914], [-4.609, -1.078, 19.873], [-7.72, -5.204, 22.951], [-1.642, -1.022, 23.078], [-4.64, -3.057, 22.951]]}, "structure_relaxed_in_r2scan": {"lattice_angstrom": [[-6.157, 0.0, 0.0], [-3.079, -6.157, 0.0], [-2.732, -1.077, 38.677]], "species": ["Na", "Na", "Na", "Na", "Si", "Si", "Si", "Si", "C", "C", "C", "C", "Si", "Si", "Si", "Si", "C", "C", "C", "C", "Si", "Si", "Si", "Si", "C", "C", "C", "C", "Si", "Si", "Si", "Si", "C", "C", "C", "C", "Si", "Si", "Si", "Si", "C", "C", "C", "C", "Si", "Si", "Si", "Si", "C", "C", "C", "C", "Si", "Si", "Si", "Si", "C", "C", "C", "C", "Si", "Si", "Si", "Si", "C", "C", "C", "C", "Si", "Si", "Si", "Si", "C", "C", "C", "C", "Si", "Si", "Si", "Si", "C", "C", "C", "C", "Si", "Si", "Si", "Si", "Na", "Na", "Na", "Na", "Na", "Na", "Na", "Na", "Na", "Na", "Na", "Na", "Na"], "cartesian_positions_angstrom": [[-6.124, -6.15, -12.661], [-6.17, -2.941, -12.476], [-3.09, -3.215, -12.478], [-6.153, 0.004, -12.009], [-1.829, -1.559, -10.324], [-4.899, -4.593, -10.326], [-7.415, -4.596, -10.326], [-4.332, -1.56, -10.324], [-4.616, -6.154, -9.285], [-7.698, -6.157, -9.284], [-4.619, -3.076, -9.238], [-1.538, -3.077, -9.239], [-3.078, -6.156, -8.208], [-6.157, -3.048, -8.166], [-3.078, -3.106, -8.166], [-3.078, 0.0, -8.171], [-6.158, -1.519, -7.081], [-3.078, -4.636, -7.082], [-6.157, -4.609, -7.086], [-3.078, -1.546, -7.085], [-1.54, -1.536, -5.992], [-4.618, -4.62, -5.992], [-7.696, -4.62, -5.992], [-4.618, -1.535, -5.992], [-4.618, -3.078, -4.904], [-1.539, -3.078, -4.904], [-1.542, 0.0, -4.9], [-4.616, 0.001, -4.9], [-3.079, -6.157, -3.81], [-6.157, -6.157, -3.81], [-6.157, -3.079, -3.81], [-3.079, -3.079, -3.81], [-3.079, -4.618, -2.721], [-6.157, -4.618, -2.721], [-6.157, -1.539, -2.721], [-3.079, -1.539, -2.721], [-4.618, -1.539, -1.633], [-1.539, -1.539, -1.633], [-4.618, -4.618, -1.633], [-7.696, -4.618, -1.633], [-4.618, 0.0, -0.544], [-1.539, 0.0, -0.544], [-4.618, -3.079, -0.544], [-1.539, -3.079, -0.544], [-3.079, -3.079, 0.544], [-6.157, -3.079, 0.544], [0.0, 0.0, 0.544], [-3.079, 0.0, 0.544], [-3.079, -1.539, 1.633], [-6.157, -1.539, 1.633], [-3.079, -4.618, 1.633], [-6.157, -4.618, 1.633], [-7.696, -4.618, 2.721], [-4.618, -4.618, 2.721], [-4.618, -1.539, 2.721], [-1.539, -1.539, 2.721], [-1.539, -3.079, 3.81], [-4.618, -3.079, 3.81], [-4.618, 0.0, 3.81], [-1.539, 0.0, 3.81], [-6.157, -6.158, 4.904], [-3.079, -6.158, 4.904], [-3.079, -3.079, 4.899], [-6.157, -3.079, 4.899], [-6.157, -4.614, 5.992], [-3.078, -1.544, 5.992], [-6.157, -1.544, 5.992], [-3.079, -4.614, 5.992], [-4.618, -4.61, 7.085], [-4.618, -1.548, 7.085], [-7.697, -4.61, 7.085], [-1.539, -1.55, 7.085], [-4.618, -6.159, 8.156], [-4.618, -0.0, 8.157], [-1.539, -3.08, 8.193], [-4.618, -3.079, 8.193], [-3.078, -0.002, 9.24], [-0.0, -0.002, 9.241], [-6.157, -3.08, 9.293], [-3.078, -3.08, 9.293], [-6.156, -4.629, 10.352], [-6.159, -1.531, 10.354], [-3.08, -1.53, 10.353], [-3.077, -4.628, 10.353], [-4.62, -4.894, 11.428], [-7.698, -4.894, 11.429], [-1.538, -1.27, 11.432], [-4.616, -1.269, 11.43], [-3.065, -3.083, 13.228], [-6.171, -3.082, 13.235], [-3.083, -0.002, 13.779], [-3.078, -6.158, 13.776], [-1.533, -1.107, 16.975], [-4.607, -3.098, 16.697], [-7.68, -5.054, 16.978], [-7.688, -3.07, 20.002], [-4.618, -5.132, 19.889], [-4.598, -1.081, 19.835], [-7.716, -5.202, 22.896], [-1.63, -1.024, 23.014], [-4.65, -3.077, 22.912]]}}, {"contact_face": "(100)", "contact_strains_percent": [3.1, 3.1], "area_angstrom2": 37.9, "formula": "C36Na14Si40", "electron_barrier_eV": 0.8, "hole_barrier_eV": 1.42, "interface_energy_J_per_m2": 1.8, "k_mesh": [4, 4, 1], "largest_force_eV_per_angstrom": 0.057, "relaxation_settled": true, "thickest_mixed_layer_angstrom": 0.0, "contact_atoms": 14, "contact_atoms_over_3.6_angstrom_from_the_semiconductors": 6, "structure_from_the_learned_potential": {"lattice_angstrom": [[6.157, 0.0, 0.0], [0.0, 6.157, 0.0], [1.245, 1.786, 33.876]], "species": ["Na", "Na", "Na", "Na", "Si", "Si", "Si", "Si", "C", "C", "C", "C", "Si", "Si", "Si", "Si", "C", "C", "C", "C", "Si", "Si", "Si", "Si", "C", "C", "C", "C", "Si", "Si", "Si", "Si", "C", "C", "C", "C", "Si", "Si", "Si", "Si", "C", "C", "C", "C", "Si", "Si", "Si", "Si", "C", "C", "C", "C", "Si", "Si", "Si", "Si", "C", "C", "C", "C", "Si", "Si", "Si", "Si", "C", "C", "C", "C", "Si", "Si", "Si", "Si", "C", "C", "C", "C", "Si", "Si", "Si", "Si", "Na", "Na", "Na", "Na", "Na", "Na", "Na", "Na", "Na", "Na"], "cartesian_positions_angstrom": [[6.03, 0.06, -12.765], [0.12, 3.137, -12.683], [3.013, 6.145, -12.112], [3.134, 3.066, -12.096], [1.25, 4.624, -10.323], [4.904, 1.541, -10.32], [1.243, 1.544, -10.322], [4.91, 4.628, -10.319], [1.527, 0.006, -9.252], [4.627, 3.085, -9.254], [1.523, 3.084, -9.251], [4.632, 0.005, -9.247], [3.076, 3.083, -8.201], [3.079, 0.004, -8.2], [6.156, 3.082, -8.137], [0.002, 0.004, -8.134], [3.078, 4.621, -7.105], [3.078, 1.543, -7.105], [-0.0, 1.543, -7.065], [-0.0, 4.62, -7.066], [4.61, 1.541, -5.99], [4.611, 4.62, -5.99], [1.547, 1.542, -5.99], [1.547, 4.62, -5.99], [1.543, 0.002, -4.901], [1.543, 3.08, -4.901], [4.614, 0.002, -4.901], [4.614, 3.08, -4.901], [3.079, 3.079, -3.81], [3.079, 0.0, -3.81], [6.157, 3.079, -3.81], [6.157, 0.0, -3.81], [3.079, 4.618, -2.721], [3.079, 1.539, -2.721], [6.157, 4.618, -2.721], [6.157, 1.539, -2.721], [4.618, 1.539, -1.633], [4.618, 4.618, -1.633], [1.539, 1.539, -1.633], [1.539, 4.618, -1.633], [4.618, 3.079, -0.544], [4.618, 0.0, -0.544], [1.539, 3.079, -0.544], [1.539, 0.0, -0.544], [0.0, 0.0, 0.544], [0.0, 3.079, 0.544], [3.079, 0.0, 0.544], [3.079, 3.079, 0.544], [0.0, 1.539, 1.633], [0.0, 4.618, 1.633], [3.079, 1.539, 1.633], [3.079, 4.618, 1.633], [1.539, 4.618, 2.721], [1.539, 1.539, 2.721], [4.618, 4.618, 2.721], [4.618, 1.539, 2.721], [1.539, 0.0, 3.81], [1.539, 3.079, 3.81], [4.618, 0.0, 3.81], [4.618, 3.079, 3.81], [3.079, 3.082, 4.899], [3.079, -0.008, 4.898], [6.157, 3.082, 4.899], [6.158, -0.008, 4.898], [3.079, 1.536, 5.975], [6.157, 1.537, 5.975], [0.001, 4.616, 6.011], [3.08, 4.616, 6.011], [1.539, 1.536, 7.046], [4.617, 1.533, 7.048], [1.541, 4.617, 7.108], [4.619, 4.613, 7.109], [1.538, 0.011, 8.157], [4.617, 3.06, 8.159], [4.618, 0.005, 8.165], [1.54, 3.066, 8.162], [3.08, 2.774, 9.226], [6.158, 2.78, 9.225], [0.006, 0.291, 9.234], [3.074, 0.284, 9.234], [1.519, 4.531, 11.025], [4.599, 4.692, 11.007], [4.672, 1.692, 11.615], [1.594, 1.377, 11.694], [5.708, -0.27, 14.454], [2.9, 3.346, 14.467], [6.015, 2.848, 16.322], [2.558, 0.164, 16.476], [5.598, -0.156, 18.358], [3.031, 3.198, 18.35]]}, "structure_relaxed_in_r2scan": {"lattice_angstrom": [[6.157, 0.0, 0.0], [0.0, 6.157, 0.0], [1.226, 1.69, 33.613]], "species": ["Na", "Na", "Na", "Na", "Si", "Si", "Si", "Si", "C", "C", "C", "C", "Si", "Si", "Si", "Si", "C", "C", "C", "C", "Si", "Si", "Si", "Si", "C", "C", "C", "C", "Si", "Si", "Si", "Si", "C", "C", "C", "C", "Si", "Si", "Si", "Si", "C", "C", "C", "C", "Si", "Si", "Si", "Si", "C", "C", "C", "C", "Si", "Si", "Si", "Si", "C", "C", "C", "C", "Si", "Si", "Si", "Si", "C", "C", "C", "C", "Si", "Si", "Si", "Si", "C", "C", "C", "C", "Si", "Si", "Si", "Si", "Na", "Na", "Na", "Na", "Na", "Na", "Na", "Na", "Na", "Na"], "cartesian_positions_angstrom": [[6.111, 0.022, -12.713], [0.041, 3.104, -12.675], [3.059, 6.148, -12.102], [3.094, 3.072, -12.063], [1.244, 4.623, -10.337], [4.914, 1.536, -10.336], [1.233, 1.536, -10.33], [4.923, 4.623, -10.332], [1.531, 0.001, -9.266], [4.624, 3.079, -9.276], [1.533, 3.079, -9.274], [4.626, 0.001, -9.264], [3.079, 3.079, -8.213], [3.079, 0.001, -8.209], [6.157, 3.079, -8.159], [0.001, 0.001, -8.152], [3.078, 4.617, -7.107], [3.078, 1.541, -7.107], [-0.001, 1.542, -7.07], [0.0, 4.617, -7.071], [4.608, 1.54, -5.996], [4.609, 4.618, -5.996], [1.548, 1.54, -5.996], [1.548, 4.618, -5.996], [1.543, 0.0, -4.903], [1.543, 3.079, -4.902], [4.614, 0.0, -4.903], [4.614, 3.079, -4.902], [3.079, 3.079, -3.81], [3.079, 0.0, -3.81], [6.157, 3.079, -3.81], [6.157, 0.0, -3.81], [3.079, 4.618, -2.721], [3.079, 1.539, -2.721], [6.157, 4.618, -2.721], [6.157, 1.539, -2.721], [4.618, 1.539, -1.633], [4.618, 4.618, -1.633], [1.539, 1.539, -1.633], [1.539, 4.618, -1.633], [4.618, 3.079, -0.544], [4.618, 0.0, -0.544], [1.539, 3.079, -0.544], [1.539, 0.0, -0.544], [0.0, 0.0, 0.544], [0.0, 3.079, 0.544], [3.079, 0.0, 0.544], [3.079, 3.079, 0.544], [0.0, 1.539, 1.633], [0.0, 4.618, 1.633], [3.079, 1.539, 1.633], [3.079, 4.618, 1.633], [1.539, 4.618, 2.721], [1.539, 1.539, 2.721], [4.618, 4.618, 2.721], [4.618, 1.539, 2.721], [1.539, 0.0, 3.81], [1.539, 3.079, 3.81], [4.618, 0.0, 3.81], [4.618, 3.079, 3.81], [3.079, 3.086, 4.905], [3.079, -0.009, 4.905], [6.156, 3.086, 4.905], [6.157, -0.008, 4.905], [3.08, 1.538, 5.981], [6.155, 1.539, 5.982], [-0.001, 4.617, 6.016], [3.079, 4.617, 6.015], [1.539, 1.539, 7.064], [4.617, 1.537, 7.071], [1.539, 4.617, 7.12], [4.618, 4.616, 7.123], [1.538, 0.008, 8.176], [4.617, 3.07, 8.185], [4.617, 0.004, 8.188], [1.54, 3.069, 8.178], [3.074, 2.772, 9.244], [6.161, 2.782, 9.251], [0.004, 0.303, 9.246], [3.073, 0.296, 9.249], [1.523, 4.58, 11.026], [4.604, 4.649, 10.989], [4.656, 1.617, 11.598], [1.574, 1.456, 11.661], [5.744, -0.29, 14.506], [2.904, 3.363, 14.511], [6.077, 2.882, 16.372], [2.552, 0.184, 16.382], [5.531, -0.101, 18.154], [3.085, 3.178, 18.161]]}}, {"contact_face": "(310)", "contact_strains_percent": [3.1, -2.2], "area_angstrom2": 56.9, "formula": "C54Na19Si60", "electron_barrier_eV": 0.81, "hole_barrier_eV": 1.42, "interface_energy_J_per_m2": 1.8, "k_mesh": [4, 4, 1], "largest_force_eV_per_angstrom": 0.051, "relaxation_settled": true, "thickest_mixed_layer_angstrom": 0.0, "contact_atoms": 19, "contact_atoms_over_3.6_angstrom_from_the_semiconductors": 8, "structure_from_the_learned_potential": {"lattice_angstrom": [[3.079, 6.157, 0.0], [-6.157, 6.157, 0.0], [-1.468, 4.536, 33.157]], "species": ["Na", "Na", "Na", "Na", "Na", "Si", "Si", "Si", "Si", "Si", "Si", "C", "C", "C", "C", "C", "C", "Si", "Si", "Si", "Si", "Si", "Si", "C", "C", "C", "C", "C", "C", "Si", "Si", "Si", "Si", "Si", "Si", "C", "C", "C", "C", "C", "C", "Si", "Si", "Si", "Si", "Si", "Si", "C", "C", "C", "C", "C", "C", "Si", "Si", "Si", "Si", "Si", "Si", "C", "C", "C", "C", "C", "C", "Si", "Si", "Si", "Si", "Si", "Si", "C", "C", "C", "C", "C", "C", "Si", "Si", "Si", "Si", "Si", "Si", "C", "C", "C", "C", "C", "C", "Si", "Si", "Si", "Si", "Si", "Si", "C", "C", "C", "C", "C", "C", "Si", "Si", "Si", "Si", "Si", "Si", "C", "C", "C", "C", "C", "C", "Si", "Si", "Si", "Si", "Si", "Si", "Na", "Na", "Na", "Na", "Na", "Na", "Na", "Na", "Na", "Na", "Na", "Na", "Na", "Na"], "cartesian_positions_angstrom": [[-3.106, 8.915, -12.728], [-3.096, 3.289, -12.573], [-0.272, 6.192, -12.441], [-5.923, 6.12, -12.351], [0.009, 3.1, -12.144], [1.423, 7.697, -10.381], [1.663, 4.624, -10.378], [-1.827, 4.628, -10.335], [-4.327, 7.703, -10.329], [-1.729, 7.722, -10.308], [-4.447, 4.603, -10.293], [-1.562, 3.064, -9.273], [1.541, 6.163, -9.29], [-4.598, 9.262, -9.268], [-1.561, 6.154, -9.25], [-4.599, 6.176, -9.245], [-1.542, 9.239, -9.2], [-0.001, 3.084, -8.204], [-0.009, 6.143, -8.192], [0.008, 0.023, -8.187], [-0.003, 9.218, -8.143], [-3.076, 9.26, -8.139], [-3.077, 6.16, -8.132], [-0.001, 4.613, -7.104], [0.0, 1.554, -7.104], [0.003, 7.674, -7.085], [-3.082, 10.804, -7.083], [-3.076, 4.61, -7.07], [-3.082, 7.708, -7.069], [-1.536, 1.537, -5.995], [1.535, 4.625, -5.994], [-1.534, 4.615, -5.989], [-4.623, 7.704, -5.988], [-1.537, 7.694, -5.985], [-4.62, 4.623, -5.984], [-1.538, 3.075, -4.903], [-1.538, 6.155, -4.9], [-1.539, 9.237, -4.9], [-4.62, 6.163, -4.899], [1.537, 3.085, -4.902], [1.539, 6.16, -4.901], [3.079, 6.157, -3.81], [0.0, 3.079, -3.81], [0.0, 6.157, -3.81], [0.0, 9.236, -3.81], [-3.079, 6.157, -3.81], [-3.079, 9.236, -3.81], [0.0, 1.539, -2.721], [0.0, 4.618, -2.721], [0.0, 7.696, -2.721], [-3.079, 4.618, -2.721], [-3.079, 7.696, -2.721], [-3.079, 10.775, -2.721], [-1.539, 10.775, -1.633], [-4.618, 7.696, -1.633], [1.539, 4.618, -1.633], [1.539, 7.696, -1.633], [-1.539, 4.618, -1.633], [-1.539, 7.696, -1.633], [-4.618, 6.157, -0.544], [1.539, 3.079, -0.544], [1.539, 6.157, -0.544], [-1.539, 3.079, -0.544], [-1.539, 6.157, -0.544], [-1.539, 9.236, -0.544], [0.0, 9.236, 0.544], [-3.079, 6.157, 0.544], [-3.079, 9.236, 0.544], [3.079, 6.157, 0.544], [0.0, 3.079, 0.544], [0.0, 6.157, 0.544], [-3.079, 4.618, 1.633], [-3.079, 7.696, 1.633], [-3.079, 10.775, 1.633], [0.0, 1.539, 1.633], [0.0, 4.618, 1.633], [0.0, 7.696, 1.633], [1.539, 7.696, 2.721], [-1.539, 4.618, 2.721], [-1.539, 7.696, 2.721], [-1.539, 10.775, 2.721], [-4.618, 7.696, 2.721], [1.539, 4.618, 2.721], [-1.539, 3.079, 3.81], [-1.539, 6.157, 3.81], [-1.539, 9.236, 3.81], [-4.618, 6.157, 3.81], [1.539, 3.079, 3.81], [1.539, 6.157, 3.81], [3.079, 6.149, 4.898], [0.0, 3.082, 4.898], [0.0, 6.149, 4.898], [0.0, 9.24, 4.898], [-3.078, 6.149, 4.898], [-3.078, 9.24, 4.898], [0.0, 7.694, 5.974], [0.0, 1.536, 5.974], [-3.078, 7.694, 5.975], [-3.078, 4.616, 6.011], [-3.078, 10.772, 6.011], [0.0, 4.615, 6.01], [-1.539, 7.692, 7.047], [1.539, 7.692, 7.047], [-4.618, 7.692, 7.047], [1.54, 4.616, 7.107], [-1.538, 4.615, 7.107], [-4.617, 4.615, 7.107], [1.539, 6.165, 8.158], [-4.617, 9.221, 8.159], [-1.539, 6.164, 8.16], [-4.618, 6.165, 8.161], [-1.54, 9.221, 8.161], [-1.538, 3.064, 8.16], [0.004, 2.788, 9.227], [-3.08, 8.937, 9.227], [-3.076, 6.445, 9.234], [-0.002, 0.281, 9.233], [0.001, 8.939, 9.225], [0.001, 6.435, 9.234], [-4.634, 4.609, 10.988], [-1.539, 4.632, 11.053], [1.529, 4.606, 11.09], [-4.594, 7.686, 11.631], [1.542, 7.695, 11.55], [-1.506, 7.726, 11.68], [-0.368, 2.93, 14.586], [-3.272, 5.448, 14.386], [0.317, 6.401, 14.831], [-2.91, 9.25, 14.88], [-2.792, 3.201, 17.44], [-5.692, 6.523, 17.106], [-2.121, 6.752, 17.701], [1.011, 4.051, 17.873]]}, "structure_relaxed_in_r2scan": {"lattice_angstrom": [[3.079, 6.157, 0.0], [-6.157, 6.157, 0.0], [-1.466, 4.499, 32.892]], "species": ["Na", "Na", "Na", "Na", "Na", "Si", "Si", "Si", "Si", "Si", "Si", "C", "C", "C", "C", "C", "C", "Si", "Si", "Si", "Si", "Si", "Si", "C", "C", "C", "C", "C", "C", "Si", "Si", "Si", "Si", "Si", "Si", "C", "C", "C", "C", "C", "C", "Si", "Si", "Si", "Si", "Si", "Si", "C", "C", "C", "C", "C", "C", "Si", "Si", "Si", "Si", "Si", "Si", "C", "C", "C", "C", "C", "C", "Si", "Si", "Si", "Si", "Si", "Si", "C", "C", "C", "C", "C", "C", "Si", "Si", "Si", "Si", "Si", "Si", "C", "C", "C", "C", "C", "C", "Si", "Si", "Si", "Si", "Si", "Si", "C", "C", "C", "C", "C", "C", "Si", "Si", "Si", "Si", "Si", "Si", "C", "C", "C", "C", "C", "C", "Si", "Si", "Si", "Si", "Si", "Si", "Na", "Na", "Na", "Na", "Na", "Na", "Na", "Na", "Na", "Na", "Na", "Na", "Na", "Na"], "cartesian_positions_angstrom": [[-3.104, 8.828, -12.774], [-3.079, 3.348, -12.638], [-0.287, 6.179, -12.553], [-5.948, 6.124, -12.419], [0.009, 3.091, -12.166], [1.314, 7.69, -10.415], [1.729, 4.62, -10.413], [-1.844, 4.634, -10.36], [-4.3, 7.688, -10.365], [-1.647, 7.718, -10.275], [-4.489, 4.598, -10.273], [-1.58, 3.062, -9.294], [1.538, 6.157, -9.312], [-4.579, 9.252, -9.293], [-1.563, 6.136, -9.231], [-4.592, 6.183, -9.236], [-1.539, 9.238, -9.166], [-0.002, 3.077, -8.224], [-0.006, 6.127, -8.187], [0.006, 0.032, -8.192], [-0.0, 9.22, -8.132], [-3.077, 9.255, -8.134], [-3.078, 6.158, -8.126], [0.002, 4.599, -7.102], [-0.002, 1.556, -7.102], [0.006, 7.668, -7.079], [-3.084, 10.806, -7.081], [-3.075, 4.611, -7.056], [-3.082, 7.706, -7.057], [-1.536, 1.535, -5.994], [1.536, 4.622, -5.994], [-1.532, 4.611, -5.987], [-4.624, 7.704, -5.988], [-1.536, 7.692, -5.983], [-4.621, 4.624, -5.983], [-1.537, 3.074, -4.901], [-1.536, 6.152, -4.899], [-1.539, 9.236, -4.9], [-4.621, 6.163, -4.899], [1.537, 3.084, -4.901], [1.539, 6.157, -4.902], [3.079, 6.157, -3.81], [0.0, 3.079, -3.81], [0.0, 6.157, -3.81], [0.0, 9.236, -3.81], [-3.079, 6.157, -3.81], [-3.079, 9.236, -3.81], [0.0, 1.539, -2.721], [0.0, 4.618, -2.721], [0.0, 7.696, -2.721], [-3.079, 4.618, -2.721], [-3.079, 7.696, -2.721], [-3.079, 10.775, -2.721], [-1.539, 10.775, -1.633], [-4.618, 7.696, -1.633], [1.539, 4.618, -1.633], [1.539, 7.696, -1.633], [-1.539, 4.618, -1.633], [-1.539, 7.696, -1.633], [-4.618, 6.157, -0.544], [1.539, 3.079, -0.544], [1.539, 6.157, -0.544], [-1.539, 3.079, -0.544], [-1.539, 6.157, -0.544], [-1.539, 9.236, -0.544], [0.0, 9.236, 0.544], [-3.079, 6.157, 0.544], [-3.079, 9.236, 0.544], [3.079, 6.157, 0.544], [0.0, 3.079, 0.544], [0.0, 6.157, 0.544], [-3.079, 4.618, 1.633], [-3.079, 7.696, 1.633], [-3.079, 10.775, 1.633], [0.0, 1.539, 1.633], [0.0, 4.618, 1.633], [0.0, 7.696, 1.633], [1.539, 7.696, 2.721], [-1.539, 4.618, 2.721], [-1.539, 7.696, 2.721], [-1.539, 10.775, 2.721], [-4.618, 7.696, 2.721], [1.539, 4.618, 2.721], [-1.539, 3.079, 3.81], [-1.539, 6.157, 3.81], [-1.539, 9.236, 3.81], [-4.618, 6.157, 3.81], [1.539, 3.079, 3.81], [1.539, 6.157, 3.81], [3.079, 6.15, 4.899], [0.0, 3.086, 4.899], [-0.0, 6.15, 4.899], [-0.0, 9.243, 4.899], [-3.079, 6.15, 4.899], [-3.079, 9.242, 4.9], [-0.001, 7.697, 5.974], [0.0, 1.54, 5.973], [-3.08, 7.696, 5.974], [-3.08, 4.618, 6.007], [-3.078, 10.775, 6.006], [0.0, 4.618, 6.008], [-1.54, 7.696, 7.055], [1.539, 7.696, 7.052], [-4.619, 7.695, 7.054], [1.54, 4.618, 7.106], [-1.54, 4.618, 7.106], [-4.619, 4.617, 7.108], [1.539, 6.168, 8.164], [-4.619, 9.226, 8.166], [-1.54, 6.166, 8.168], [-4.62, 6.166, 8.168], [-1.542, 9.224, 8.168], [-1.538, 3.068, 8.165], [0.001, 2.806, 9.242], [-3.085, 8.958, 9.244], [-3.078, 6.436, 9.242], [-0.003, 0.27, 9.246], [-0.001, 8.961, 9.24], [0.003, 6.426, 9.244], [-4.624, 4.607, 11.004], [-1.538, 4.626, 11.059], [1.542, 4.612, 11.135], [-4.623, 7.675, 11.598], [1.527, 7.699, 11.524], [-1.53, 7.712, 11.626], [-0.366, 3.006, 14.543], [-3.276, 5.441, 14.329], [0.336, 6.485, 14.805], [-2.861, 9.225, 14.893], [-2.828, 3.148, 17.23], [-5.701, 6.519, 16.861], [-2.128, 6.678, 17.436], [1.038, 4.105, 17.667]]}}], "notes_on_the_results": {"notes": ["the chemical potentials given are in the middle of the range that the two crystals allow; the search could add or remove atoms at those, as if from a reservoir, and the interface energy includes what that gained; had the two crystals been their only source, with pure elements left over, the same cells would give about 2.1 J/m², or less if those elements reacted in turn"]}, "run_times": ["structure search with the learned potential PET-MAD, 3 runs (90 to 133 atoms): 468 to 673 s each on 16 vCPUs (AMD EPYC).", "r²SCAN relaxation in our DFT code, 3 runs (90 to 133 atoms): 35 to 69 s each on 16 vCPUs (AMD EPYC).", "r²SCAN single point in our DFT code (101 atoms): 156 s on 16 vCPUs (AMD EPYC).", "r²SCAN single point in our DFT code, 2 runs (90 to 133 atoms): 29 to 64 s each on 16 vCPUs (AMD EPYC)."]}